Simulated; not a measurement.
{"formula": "Ba3Sn4", "space_group": "P4_2/mnm", "property": "relaxed structure and formation energy", "method": {"name": "r²SCAN", "program": "dft", "known_error": "On alloys and other crystals with few anions or none in our tests, it missed measured formation enthalpies by 0.05 eV per atom and volumes by 1.5% on average. Its competing phases and elements may have used any of our builds. Put on one zero, their energies agreed within 0.13 meV per atom in nine of ten, but about one magnetic run in fifty ended in another state."}, "notes": ["A learned potential took the relaxation's first steps, and DFT finished it. No distortion of lower symmetry was looked for, except any that an order of spins or orbitals brings, so the crystal may be unstable against one.", "The values with spin–orbit coupling rest on a further run, with no atom moved. All the others leave it out.", "The hull is built from a list of measured and predicted phases of these elements, in the same method. Most of those were relaxed by a learned potential and then loosely by DFT, which in a few left the potential's cell as it was.", "A label such as Ba1 counts that element's sites, in the structure's order.", "The formation energy is relative to bcc Ba and grey Sn.", "Our list of phases has no other structure of this formula, so none was compared."], "caution": "Some of these results are doubtful; see the notes after them.", "values": {"formation_energy_eV_per_atom": -0.774, "energy_above_hull_meV_per_atom": 7, "cohesive_energy_eV_per_atom": 3.51, "band_gap_eV": 0.32, "gap_is_direct": false, "least_direct_gap_eV": 0.48, "density_g_per_cm3": 5.56, "volume_Å3_per_atom": 37.86, "magnetic_order": "none", "formation_energy_with_spin_orbit_eV_per_atom": -0.777, "band_gap_with_spin_orbit_eV": 0.3, "least_direct_gap_with_spin_orbit_eV": 0.46, "dimensions_of_bonding": 3, "is_polar": false, "nearest_neighbours_Å": {"Sn–Sn": 2.96, "Ba–Sn": 3.49}, "neighbours": {"Ba1": "8 Sn (4 at 3.49 and 4 at 3.61 Å)", "Ba2": "8 Sn (2 at 3.55, 4 at 3.73 and 2 at 3.80 Å)", "Ba3": "8 Sn (2 at 3.60, 4 at 3.80 and 2 at 3.88 Å) and 1 Ba at 3.96 Å", "Sn1": "4 Sn (2 at 2.96, 1 at 3.11 and 1 at 3.59 Å) and 6 Ba at 3.60 to 3.88 Å", "Sn2": "2 Sn at 2.96 Å (75° apart) and 6 Ba (2 at 3.49, 1 at 3.55 and 3 at 3.80 Å)"}, "lowest_mixture_of_other_formulas": [{"formula": "BaSn", "space_group": "Cmcm", "share_of_atoms": 0.571, "formation_energy_eV_per_atom": -0.846, "structure_is_from": "the Materials Project"}, {"formula": "BaSn2", "space_group": "P-3m1", "share_of_atoms": 0.429, "formation_energy_eV_per_atom": -0.696, "structure_is_from": "the Materials Project"}], "energy_above_that_mixture_meV_per_atom": 7}, "structure": {"cell": {"a": 9.013, "c": 13.048}, "sites": [["Ba", "4d", 0, 0.5, 0.25], ["Ba", "4e", 0, 0, 0.1624], ["Ba", "4f", 0.3446, 0.3446, 0], ["Sn", "8i", 0.0546, 0.6634, 0], ["Sn", "8j", 0.2024, 0.2024, 0.3495]], "relaxed_in": "r²SCAN", "before_relaxation": {"source": "a guess, made by putting other elements into another crystal's structure, and relaxing or resizing it with learned potentials", "space_group": "P4_2/mnm", "cell": {"a": 9.036, "c": 12.891}, "sites": [["Ba", "4d", 0, 0.5, 0.25], ["Ba", "4e", 0, 0, 0.1684], ["Ba", "4f", 0.3432, 0.3432, 0], ["Sn", "8i", 0.0519, 0.6643, 0], ["Sn", "8j", 0.207, 0.207, 0.3479]]}}, "notes_on_the_results": {"notes": ["With a gap as narrow as this crystal's, r²SCAN can put the wrong valley lowest, as it does in Ge.", "The relaxed crystal is itself among the listed phases, one built by analogy with a form of Ba₃Ge₄.", "No moments survive from a start with parallel spins.", "The band gap is indirect, from A to Γ. The least direct gap lies at a point near k = (0.3, 0.3, 0). Here k is in the reciprocal axes of the conventional cell.", "In r²SCAN, a gap as narrow as this crystal's is often half the real one, or less."]}, "run_times": {"relaxation_and_ground_state": ["The learned potential PET-MAD, first guess at the structure, which DFT may not use (28 atoms): 13 s on 4 vCPUs (AMD EPYC).", "r²SCAN single point, 3 runs (28 atoms): from 15 s (18 k-points, light settings) to 56 s (8 k-points, spin-polarised) on 4 vCPUs (Intel Xeon), summing to 1.8 min.", "r²SCAN single point (28 atoms, 18 k-points, spin-polarised, light settings): 14 s on 16 vCPUs (Intel Xeon).", "r²SCAN relaxation, 2 runs (28 atoms, 36 k-points): 26 s (2 steps) and 29 s (6 steps) on 16 vCPUs (Intel Xeon).", "r²SCAN single point with band energies, 3 runs (28 atoms, 36 k-points): from 31 s to 60 s (both of those: bands at 35 k-points) on 16 vCPUs (Intel Xeon), summing to 2.1 min.", "r²SCAN+SOC single point with band energies (28 atoms, 18 k-points, bands at 12 k-points): 85 s on 16 vCPUs (Intel Xeon).", "Together these used 82 vCPU-minutes."]}}